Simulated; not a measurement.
{"formula": "CdInSbS", "space_group": "R3m", "property": "lattice thermal conductivity", "of": {"temperature_K": 600}, "method": {"name": "the phonons' Boltzmann equation with three-phonon, four-phonon and isotope scattering but none by electrons, and wave-like tunnelling between branches, on forces from r²SCAN+rVV10", "program": "The DFT code, phono3py 4.13 and FourPhonon 1.3, with our own scripts for the force constants", "known_error": "In our test of r²SCAN near 300 K on 7 crystals with such strongly damped phonons, it was typically a factor of 1.4 from the measured value, and mostly too low. None of those was a metal or a magnet, or held hydrogen."}, "notes": ["The crystal is taken as perfectly ordered, and any mixing of its elements on one kind of site, as in a solid solution, would usually lower the conductivity, and greatly if their masses differ widely.", "The conductivity is a mean over directions, for the perfect lattice as it is at 0 K, whether or not that survives to this temperature.", "The force constants were fitted to the forces in 150 randomly displaced supercells, without the long-range forces of Born charges, which need a gap.", "The strongest bonds set the cubic forces' share, which says little of a loosely held atom.", "The carriers' medians are weighted by the heat that each mode carries, and that of the free path needn't be the product of the other two. These medians follow whichever modes still carry the heat, so more scattering can raise them.", "Branches are counted from the lowest at each wavevector.", "The phonons' mesh has 3,249 wavevectors, and a listed mode's share of the heat is that of all its equivalent wavevectors together. The modes nearest Γ also stand for the longer waves that the mesh misses, so their shares, and those of the lowest frequencies, depend on the mesh. The four-phonon rates are sampled at random, so the lifetime and share of a mode that is scattered mostly that way can be far off.", "Tunnelling between branches is in the conductivity, and is left out of the shares of the heat and of the medians.", "The grains' walls are taken to scatter every phonon. The values by axis within one grain have the bulk crystal's tunnelling.", "The heat capacity and the diffusivity too are the vibrations' alone.", "The supercells' electrons are smeared by 0.2 eV, which weakens any anomaly that comes from the Fermi surface.", "Wavevectors q are in the reciprocal axes of the conventional cell.", "The values leave out spin–orbit coupling."], "caution": "Some of these results are doubtful; see the notes after them.", "structure": {"cell": {"a": 4.421, "c": 21.256}, "sites": [["Cd", "3a", 0, 0, 0], ["In", "3a", 0, 0, 0.4879], ["Sb", "3a", 0, 0, 0.869], ["S", "3a", 0, 0, 0.3689]], "relaxed_in": "r²SCAN+rVV10", "starting_structure": "a guess, made by putting other elements into a structure that a learned potential had relaxed, and scaling its cell"}, "values": {"conductivity_W_per_m_K": 2.7, "conductivity_by_axis_W_per_m_K": {"a": 2.9, "b": 2.9, "c": 2.5}, "isotopically_pure_conductivity_W_per_m_K": 2.8, "conductivity_in_100_nm_grains_W_per_m_K": 1.7, "conductivity_by_axis_within_one_100_nm_grain_W_per_m_K": {"a": 1.8, "b": 1.8, "c": 1.4}, "frequency_below_which_heat_is_carried_in_100_nm_grains_cm-1": {"50%": 37, "90%": 77}, "percent_of_heat_by_the_lowest_three_branches_in_100_nm_grains": 71, "lattice_thermal_diffusivity_mm2_per_s": 2.0, "isochoric_heat_capacity_MJ_per_m3_K": 1.36, "heat_carriers": {"median_free_path_nm": 51, "median_speed_km_per_s": 1.8, "median_lifetime_ps": 26, "percent_of_heat_capacity_that_carries_half_the_heat": 0.79}, "frequency_below_which_heat_is_carried_cm-1": {"50%": 28, "90%": 60}, "percent_of_heat_by_frequency_cm-1": {"0 to 10": 10, "10 to 20": 21, "20 to 30": 21, "30 to 40": 20, "40 to 50": 12, "50 to 60": 5, "60 to 70": 3, "70 to 80": 2, "80 to 90": 1, "over 90": 4}, "percent_of_heat_by_branch": {"1": 30, "2": 32, "3": 19, "4": 5, "5": 11, "6": 1, "7 to 12": 2}, "modes_that_carry_the_most_heat": [{"branch": 3, "at": "q = (1/19, 0, 0)", "equivalent_wavevectors": 6, "frequency_cm-1": 18, "speed_km_per_s": 4.0, "lifetime_ps": 96, "percent_of_heat": 6.0}, {"branch": 2, "at": "q = (1/19, 0, 0)", "equivalent_wavevectors": 6, "frequency_cm-1": 9, "speed_km_per_s": 2.1, "lifetime_ps": 230, "percent_of_heat": 4.0}, {"branch": 1, "at": "q = (1/19, 0, 0)", "equivalent_wavevectors": 6, "frequency_cm-1": 8, "speed_km_per_s": 1.8, "lifetime_ps": 250, "percent_of_heat": 3.4}, {"branch": 3, "at": "q = (0, 0, 1/3)", "equivalent_wavevectors": 2, "frequency_cm-1": 21, "speed_km_per_s": 4.0, "lifetime_ps": 100, "percent_of_heat": 2.9}, {"branch": 3, "at": "q = (1/19, 0, 1/3)", "equivalent_wavevectors": 6, "frequency_cm-1": 25, "speed_km_per_s": 3.6, "lifetime_ps": 44, "percent_of_heat": 2.2}, {"branch": 1, "at": "q = (1/19, 0, 1/3)", "equivalent_wavevectors": 6, "frequency_cm-1": 14, "speed_km_per_s": 2.2, "lifetime_ps": 100, "percent_of_heat": 1.9}, {"branch": 2, "at": "q = (0, 1/19, 1/3)", "equivalent_wavevectors": 6, "frequency_cm-1": 15, "speed_km_per_s": 2.1, "lifetime_ps": 100, "percent_of_heat": 1.9}, {"branch": 1, "at": "q = (1/19, 1/19, 1/3)", "equivalent_wavevectors": 12, "frequency_cm-1": 17, "speed_km_per_s": 2.1, "lifetime_ps": 69, "percent_of_heat": 1.8}], "heat_capacity_weighted_anharmonic_linewidth_percent_of_frequency": 4.4, "that_linewidth_without_four_phonon_scattering_percent": 2.6, "cubic_forces_at_classical_thermal_displacements_percent_of_harmonic": 29, "four_phonon_percent_of_heat_carrying_phonons_scattering": 40, "tunnelling_percent_of_conductivity": 3}, "ground_state": {"method": "r²SCAN+rVV10", "program": "dft", "energy_above_hull_meV_per_atom": 70, "magnetic_order": "none"}, "notes_on_the_results": {"notes": ["In r²SCAN+rVV10 the crystal has no gap, or one of under 0.1 eV. Heat that electrons carry, which is most of a good metal's, is left out, and so is their scattering of phonons. In our test, InAs, InSb and black phosphorus, whose calculated gaps are under 0.1 eV, came within 13% of their measured conductivities. Cu, TiC and θ-TaN came within 15% of the lattice's part in published calculations that have that scattering, but W was 4 times as high. Al was about 2 to 3.5 times as high as published even without it. TiN, HfN, TaC and NbC, which were checked for their high values, were 4 to 9 times as high as published lattice parts.", "The conductivity would be 80% higher without four-phonon scattering, and 1% lower in the relaxation-time approximation. The rise without four-phonon scattering is more than those collisions' share suggests, partly since it rests on modes with little other scattering, which are sampled coarsely.", "Our own correction for the longest sound waves, which phono3py's mesh samples poorly, gives 12% of the conductivity.", "Tunnelling isn't calculated again for the mean values without four-phonon scattering, with one isotope of each element and in grains, but is held at 0.08 W/(m K).", "By the fitted force constants, the lowest optical mode at Γ is 35 cm⁻¹, moving the atoms mostly perpendicular to c, with 54% of its kinetic energy on Cd, 19% on In and 19% on Sb; and the lowest mode of the waves that double the cell, at q = (0, 0, 3/2), is 25 cm⁻¹, moving the atoms mostly perpendicular to c, with 43% of its kinetic energy on In, 42% on Sb and 12% on Cd. Under 40 cm⁻¹ the fit can be off by tens of cm⁻¹, and can hide a weak instability.", "At 600 K its phonons are strongly damped. Heat then also shifts their frequencies, which is left out, and can change the value by a third or more.", "A separate calculation of its harmonic spectrum, by frozen waves, found no imaginary mode at its own wavevectors.", "The remaining notes are on the crystal's structure and ground state.", "The ground state's bands, in r²SCAN+rVV10, touch or overlap only slightly, and that functional can close a real gap."]}, "run_times": {"this_property": ["Drawing of randomly displaced supercells: 1 s on 4 vCPUs (AMD EPYC).", "r²SCAN+rVV10 single point, 154 runs: from 8 s (16 atoms, 3×3×3 k-mesh) to 1.8 min (32 atoms, 60 k-points) on 16 vCPUs, summing to 59 min.", "phono3py and FourPhonon, phonon Boltzmann transport with three-phonon scattering and randomly sampled four-phonon processes, after a fit of force constants to given forces (4 atoms, 3,249 three-phonon q-points): 2.5 min on 16 vCPUs (AMD EPYC).", "Together these used 16 vCPU-hours."]}}